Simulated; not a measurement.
{"material": "amorphous SiO₂/largely crystalline HfO₂ with an oxide layer of 75% Dy and 25% Sn", "family": "dipole layers between amorphous silica and largely crystalline hafnia", "design": {"dopant": "Dy", "codopant": "Sn", "share": 25}, "added_cations_1e14_per_cm2": {"Dy": 5.44, "Sn": 1.81}, "method": "Learned potentials made this structure. NEP89 quenched the two films, and PET-MAD relaxed them, and then, with every mass set to 25 u, melted the middle of the stack at 5000 K, held it at 3200 K for 4.5 ps, cooled it to 1400 K in 9 ps and then to 100 K, and relaxed it. r²SCAN in our DFT code at 500 eV (PAW, Γ point, dipole correction) then relaxed it for up to 12 steps, towards 0.12 eV/Å. Atoms tagged 0 stayed where the potentials put them, and those tagged 2 moved as one body. The undoped stacks' and crystalline oxides' values were calculated beforehand in our DFT code, with the same PAW files. A threshold shift is the vacuum step of a blank, which is the same stack with a layer of HfO₂, less this stack's. The learned potential is poor for open 4f shells, so it melted Y in place of Dy, and only the DFT relaxation tells the two apart. There Dy is trivalent, with its 4f electrons held in the core, so their levels are left out of the gap.", "check_against_measurements": "This method missed its check: for six elements, differences between mean shifts were 0.32 V off, where 0.25 was allowed and predicting no change gives 0.44. That supports a large change's direction, and not its size. The other quantities are unchecked. Measured with Dy alone, in other stacks: about −0.25 V from a 1 nm cap, of which an unknown share reached the interface (Van Elshocht et al., Journal of Vacuum Science and Technology B 27, 209, 2009). No measured shift was compared for Sn.", "limits": "There is no silicon channel, gate metal or fixed charge, and the layer was put at the interface by hand. The potentials have no explicit long-range electrostatics. PET-MAD's energies favour large dipoles more than r²SCAN's do, so it probably exaggerates differences between layers. The slab's free faces can set its gap. The melt's height is fixed by an assumed volume for each oxide, which the added thickness mostly repeats.", "note": "This is one small glass. Its step scatters from glass to glass by 0.6 to 1.2 V, depending on the layer, so only the mean of many is a prediction. A state's shares are as our DFT code divides it among the atoms, and another division would give other shares.", "caution": "Some of these results are doubtful; see the notes after them.", "zero_of_the_shifts": "The blank only adds HfO₂ to HfO₂, which should shift nothing, yet its vacuum step lies 0.26 ± 0.05 V from that of the stack with no layer, for an unknown cause. So the zero of these shifts is unsure by about that much, and those from the blank were mostly more negative than the measured ones. This layer's mean shift is negative from the blank and positive from the stack with no layer, so the calculation doesn't show which way it moves a threshold.", "threshold_shift_of_all_cells_V": {"mean": -0.245, "standard_error": 0.073, "cells": 123, "mean_from_the_stack_with_no_layer": 0.01}, "r2SCAN": {"vacuum_step_hafnia_less_silica_eV": -0.962, "slab_gap_eV": 2.998, "highest_filled_state_shares": {"O": 0.96, "Si": 0.0, "Hf": 0.01, "Dy": 0.02, "Sn": 0.01}, "lowest_empty_state_shares": {"O": 0.55, "Si": 0.0, "Hf": 0.05, "Dy": 0.05, "Sn": 0.35}, "threshold_shift_V": -0.209, "largest_force_left_eV_per_angstrom": 0.033, "dopants": {"Dy": {"effective_coordination_number": 6.01, "oxygen_bond_angstrom": 2.315, "share_of_its_oxygens_on_Si": 0.16, "share_of_its_oxygens_on_Hf": 0.64}, "Sn": {"effective_coordination_number": 4.63, "oxygen_bond_angstrom": 2.034, "share_of_its_oxygens_on_Si": 0.0, "share_of_its_oxygens_on_Hf": 0.56}}, "Si_O_Si_bridges": 48, "oxygens_on_one_Si": 1, "O_O_bonds": 0}, "structure_from_the_learned_potentials": {"cell_angstrom": [10.5, 10.5, 29.0], "elements": "O O O O O Si Si O O O O O O O Si O O Si O O O Si Si Si Si O O Si O O O Si O Si O O O O O O O Si O O O Si O Si O O Si Si O O Si O Si O O Si Si O O O Si O Si O O Si O Si Hf Hf Hf Hf Hf O O O O Hf O O Hf O Hf Hf Hf O O O O Hf O Hf O O O O O O O O O O O O O O O Hf Hf O Hf O Hf O O O Hf O Hf O O O O Hf O Hf O Hf Hf Hf O O O O O O O O O Hf Dy O Dy O O O O Dy Sn Dy O Dy O Sn O O O Dy O O O", "tags": "111011110011111000011110100010110000011011011000010000010010110001100001212121212122212122111222111222212211211212212212111122111111212212212211111111111111111111111", "positions_angstrom": [[2.735, 9.016, 12.6], [2.468, 7.679, 10.483], [2.182, 4.609, 9.91], [6.349, 4.383, 5.643], [7.096, 8.951, 9.234], [3.147, 7.468, 12.122], [1.787, 4.617, 11.463], [4.722, 7.364, 11.577], [3.03, 7.819, 5.995], [0.044, 4.913, 8.373], [10.242, 0.339, 9.796], [7.986, 3.786, 11.922], [8.552, 9.876, 11.555], [5.91, 5.145, 11.363], [2.314, 10.331, 11.795], [4.617, 9.996, 6.164], [5.6, 1.878, 5.649], [1.66, 4.864, 8.43], [2.139, 3.711, 7.398], [2.216, 5.97, 12.245], [7.379, 7.493, 11.377], [6.476, 3.646, 11.338], [2.479, 8.83, 9.35], [7.954, 4.515, 5.907], [6.009, 6.684, 10.886], [3.749, 8.804, 8.344], [10.024, 2.492, 7.329], [2.183, 3.877, 5.777], [6.498, 2.951, 9.858], [4.959, 3.397, 7.723], [0.73, 10.448, 12.177], [9.418, 3.287, 11.343], [3.728, 3.622, 5.347], [8.817, 10.15, 6.043], [9.662, 0.844, 5.312], [1.021, 2.878, 5.181], [1.15, 9.013, 8.342], [7.268, 6.857, 16.35], [6.176, 6.594, 9.254], [2.187, 6.271, 7.835], [0.223, 4.208, 11.676], [3.902, 2.37, 11.62], [5.723, 0.973, 8.122], [9.52, 8.352, 9.751], [2.543, 10.23, 10.201], [6.803, 7.678, 8.194], [1.872, 5.429, 5.368], [10.202, 9.527, 8.826], [5.679, 7.827, 7.025], [3.277, 1.048, 12.304], [5.149, 3.364, 6.095], [10.038, 2.383, 5.701], [9.385, 9.998, 7.545], [8.171, 4.303, 7.523], [5.798, 0.552, 6.54], [4.061, 2.229, 9.996], [9.48, 3.697, 8.271], [8.848, 3.365, 5.161], [9.56, 1.806, 11.944], [4.233, 8.568, 6.83], [8.106, 8.674, 10.513], [9.247, 3.159, 9.748], [7.244, 10.468, 6.16], [8.555, 5.945, 5.391], [9.135, 7.288, 6.11], [2.856, 3.55, 12.135], [5.302, 2.351, 8.917], [8.223, 7.359, 7.469], [0.26, 7.228, 6.288], [1.817, 6.752, 6.323], [8.934, 8.699, 5.309], [9.884, 0.343, 11.375], [0.971, 1.286, 23.403], [5.272, 4.764, 19.781], [3.565, 3.036, 22.318], [0.006, 8.281, 19.604], [8.814, 6.536, 22.295], [3.393, 7.218, 13.877], [2.449, 4.785, 22.022], [6.36, 6.537, 19.86], [7.694, 4.787, 22.01], [2.659, 2.987, 18.186], [4.936, 3.04, 23.791], [7.378, 10.031, 23.828], [6.23, 1.285, 23.414], [9.157, 9.946, 20.222], [3.566, 6.538, 22.315], [5.212, 4.175, 16.495], [8.812, 10.036, 22.294], [2.123, 3.034, 23.839], [9.597, 2.961, 16.404], [3.949, 4.775, 18.221], [3.974, 8.145, 18.22], [6.231, 4.786, 23.411], [10.18, 3.036, 23.77], [0.975, 4.784, 23.405], [6.276, 9.219, 15.13], [8.141, 0.047, 16.463], [6.402, 2.675, 16.135], [4.976, 1.292, 21.832], [4.976, 8.286, 21.831], [7.379, 6.536, 23.826], [2.121, 6.537, 23.831], [3.83, 10.017, 20.059], [7.695, 8.286, 22.007], [10.223, 1.29, 21.813], [9.19, 5.079, 17.941], [9.154, 3.145, 20.096], [10.223, 8.29, 21.815], [6.332, 3.02, 19.842], [1.285, 4.754, 17.852], [6.232, 8.284, 23.41], [7.704, 6.631, 18.29], [7.379, 3.037, 23.828], [0.975, 8.287, 23.402], [6.514, 4.831, 18.007], [3.564, 10.039, 22.314], [4.935, 10.039, 23.786], [6.385, 10.057, 20.174], [2.12, 10.037, 23.835], [2.746, 9.957, 18.198], [1.114, 6.525, 19.77], [5.212, 1.296, 19.748], [1.164, 10.056, 19.7], [10.182, 6.537, 23.769], [4.935, 6.538, 23.791], [3.792, 2.997, 20.086], [5.248, 8.306, 19.776], [1.421, 8.291, 17.909], [2.631, 6.539, 18.36], [3.41, 3.339, 16.221], [10.422, 4.802, 19.654], [8.812, 3.037, 22.295], [0.15, 1.314, 19.78], [2.447, 1.289, 22.02], [10.223, 4.785, 21.817], [9.258, 1.147, 18.374], [2.45, 8.29, 22.021], [4.973, 4.791, 21.832], [3.82, 6.497, 20.178], [10.179, 10.042, 23.768], [7.694, 1.286, 22.016], [9.094, 6.535, 20.095], [7.824, 10.028, 18.681], [5.761, 0.57, 16.14], [6.575, 8.486, 18.2], [1.66, 8.276, 15.471], [3.922, 1.273, 18.095], [9.096, 8.343, 18.094], [5.387, 2.758, 12.21], [0.979, 4.47, 14.71], [4.96, 7.627, 15.664], [10.065, 1.016, 16.47], [7.854, 2.987, 18.106], [0.089, 9.889, 15.5], [2.954, 5.082, 14.421], [2.828, 6.546, 16.31], [10.434, 4.953, 16.242], [1.187, 3.041, 19.699], [10.253, 6.925, 15.689], [3.362, 9.623, 16.233], [8.472, 8.502, 15.665], [1.331, 1.264, 17.695], [5.103, 5.43, 15.065], [6.522, 1.034, 18.174]]}, "structure_after_r2SCAN": {"cell_angstrom": [10.5, 10.5, 29.0], "elements": "O O O O O Si Si O O O O O O O Si O O Si O O O Si Si Si Si O O Si O O O Si O Si O O O O O O O Si O O O Si O Si O O Si Si O O Si O Si O O Si Si O O O Si O Si O O Si O Si Hf Hf Hf Hf Hf O O O O Hf O O Hf O Hf Hf Hf O O O O Hf O Hf O O O O O O O O O O O O O O O Hf Hf O Hf O Hf O O O Hf O Hf O O O O Hf O Hf O Hf Hf Hf O O O O O O O O O Hf Dy O Dy O O O O Dy Sn Dy O Dy O Sn O O O Dy O O O", "tags": "111011110011111000011110100010110000011011011000010000010010110001100001212121212122212122111222111222212211211212212212111122111111212212212211111111111111111111111", "positions_angstrom": [[2.668, 8.784, 12.589], [2.424, 7.579, 10.391], [2.149, 4.544, 9.898], [6.349, 4.383, 5.643], [7.068, 8.924, 9.26], [3.28, 7.33, 11.906], [1.774, 4.518, 11.467], [4.761, 7.447, 11.143], [3.03, 7.819, 5.995], [0.044, 4.913, 8.373], [10.252, 0.328, 9.802], [7.953, 3.754, 11.921], [8.563, 9.835, 11.547], [5.858, 5.133, 11.363], [2.304, 10.178, 11.846], [4.617, 9.996, 6.164], [5.6, 1.878, 5.649], [1.66, 4.864, 8.43], [2.139, 3.711, 7.398], [2.339, 5.874, 12.141], [7.441, 7.397, 11.323], [6.444, 3.63, 11.34], [2.467, 8.781, 9.325], [7.954, 4.515, 5.907], [6.076, 6.627, 10.771], [3.749, 8.804, 8.344], [10.024, 2.492, 7.329], [2.183, 3.877, 5.777], [6.468, 2.959, 9.856], [4.959, 3.397, 7.723], [0.726, 10.398, 12.192], [9.388, 3.259, 11.334], [3.728, 3.622, 5.347], [8.817, 10.15, 6.043], [9.662, 0.844, 5.312], [1.021, 2.878, 5.181], [1.15, 9.013, 8.342], [7.991, 6.441, 15.806], [6.317, 6.466, 9.166], [2.187, 6.271, 7.835], [0.193, 4.177, 11.666], [3.895, 2.211, 11.568], [5.723, 0.973, 8.122], [9.525, 8.338, 9.731], [2.532, 10.12, 10.254], [6.803, 7.678, 8.194], [1.872, 5.429, 5.368], [10.202, 9.527, 8.826], [5.679, 7.827, 7.025], [3.321, 0.883, 12.296], [5.149, 3.364, 6.095], [10.038, 2.383, 5.701], [9.385, 9.998, 7.545], [8.171, 4.303, 7.523], [5.798, 0.552, 6.54], [4.074, 2.078, 9.958], [9.48, 3.697, 8.271], [8.848, 3.365, 5.161], [9.547, 1.775, 11.933], [4.233, 8.568, 6.83], [8.118, 8.635, 10.508], [9.219, 3.144, 9.74], [7.244, 10.468, 6.16], [8.555, 5.945, 5.391], [9.135, 7.288, 6.11], [2.85, 3.385, 11.986], [5.299, 2.338, 8.904], [8.223, 7.359, 7.469], [0.26, 7.228, 6.288], [1.817, 6.752, 6.323], [8.934, 8.699, 5.309], [9.889, 0.313, 11.376], [1.723, 0.865, 22.814], [6.012, 4.353, 19.196], [4.318, 2.615, 21.73], [0.744, 7.877, 19.027], [9.566, 6.115, 21.706], [3.943, 6.995, 13.47], [3.201, 4.364, 21.434], [7.099, 6.136, 19.278], [8.446, 4.366, 21.422], [3.407, 2.581, 17.592], [5.688, 2.619, 23.203], [8.13, 9.609, 23.24], [6.982, 0.863, 22.826], [9.9, 9.524, 19.636], [4.318, 6.117, 21.727], [5.956, 3.812, 15.905], [9.564, 9.615, 21.705], [2.875, 2.613, 23.251], [10.287, 2.565, 15.847], [4.689, 4.371, 17.638], [4.744, 7.685, 17.603], [6.983, 4.365, 22.823], [10.933, 2.615, 23.181], [1.727, 4.362, 22.816], [6.988, 8.814, 14.598], [8.842, -0.332, 15.89], [7.148, 2.311, 15.532], [5.728, 0.871, 21.244], [5.728, 7.865, 21.243], [8.132, 6.115, 23.237], [2.873, 6.115, 23.243], [4.579, 9.589, 19.453], [8.447, 7.864, 21.419], [10.975, 0.868, 21.225], [9.911, 4.665, 17.385], [9.904, 2.722, 19.505], [10.976, 7.869, 21.226], [7.078, 2.614, 19.274], [2.002, 4.34, 17.301], [6.984, 7.862, 22.821], [8.444, 6.216, 17.726], [8.131, 2.616, 23.239], [1.727, 7.866, 22.814], [7.249, 4.418, 17.436], [4.316, 9.618, 21.726], [5.687, 9.618, 23.198], [7.134, 9.65, 19.59], [2.872, 9.616, 23.247], [3.476, 9.569, 17.631], [1.842, 6.108, 19.223], [5.96, 0.898, 19.166], [1.905, 9.67, 19.135], [10.934, 6.116, 23.181], [5.687, 6.117, 23.203], [4.54, 2.586, 19.493], [5.993, 7.898, 19.185], [2.164, 7.889, 17.393], [3.351, 6.121, 17.821], [4.147, 2.989, 15.632], [11.166, 4.382, 19.085], [9.564, 2.616, 21.706], [0.893, 0.919, 19.203], [3.2, 0.867, 21.431], [10.975, 4.363, 21.228], [10.004, 0.725, 17.796], [3.202, 7.869, 21.433], [5.726, 4.37, 21.244], [4.563, 6.086, 19.6], [10.931, 9.621, 23.18], [8.446, 0.864, 21.428], [9.832, 6.125, 19.512], [8.568, 9.623, 18.107], [6.568, 0.199, 15.594], [7.302, 8.101, 17.599], [2.335, 7.908, 14.958], [4.681, 0.873, 17.502], [9.827, 7.938, 17.512], [5.343, 2.723, 12.191], [1.648, 4.036, 14.205], [5.656, 7.311, 15.284], [10.778, 0.646, 15.899], [8.585, 2.583, 17.533], [0.772, 9.491, 15.017], [3.626, 4.787, 13.988], [3.474, 6.122, 15.793], [11.125, 4.578, 15.708], [1.942, 2.629, 19.119], [10.948, 6.532, 15.154], [4.066, 9.214, 15.704], [9.179, 8.097, 15.126], [2.077, 0.869, 17.106], [5.793, 5.142, 14.551], [7.29, 0.662, 17.617]]}, "notes_on_the_results": {"known_limit": "Where our DFT code holds a lanthanide's 4f shell in the core, it uses pslibrary's PAW files with an added f projector. That projector was set by agreement with VASP, so a repeat in VASP isn't wholly independent. "}, "run_times": ["melt and quench of 2 cells with the learned potential PET-MAD, 64 runs (165 atoms): 2,145 to 5,283 s each on 4 vCPUs (AMD EPYC, Intel Xeon).", "r²SCAN relaxation in our DFT code, 126 runs (165 atoms): 118 to 1,327 s each on 16 vCPUs (AMD EPYC, Intel Xeon).", "HSE06 single point in our DFT code, 4 runs (165 atoms): 868 to 1,175 s each on 16 vCPUs (AMD EPYC, Intel Xeon)."]}